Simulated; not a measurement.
{"formula": "WMoTe3Se", "space_group": "P-6m2", "property": "band gap", "method": {"name": "HSE06, without phonons or spin–orbit coupling, but for the values that name the coupling", "program": "dft", "known_error": "In our tests on 27 semiconductors to which it gave under 1 eV, HSE06 missed the measured gap by 0.2 eV on average."}, "notes": ["The change that spin–orbit coupling makes to the gap is from HSE06 made self-consistent with it.", "The gap with the coupling is the one to compare with measurement.", "In our tests on 16 gaps under 4 eV, HSE06 with the coupling was 0.2 eV narrower than measured on average, and it can be 1 eV narrower in an ionic crystal."], "caution": "Some of these results are doubtful; see the notes after them.", "structure": {"cell": {"a": 3.478, "c": 27.853}, "sites": [["W", "2g", 0, 0, 0.2429], ["Mo", "1c", "1/3", "2/3", 0], ["Mo", "1d", "1/3", "2/3", 0.5], ["Te", "2g", 0, 0, 0.4347], ["Te", "2h", "1/3", "2/3", 0.1774], ["Te", "2h", "1/3", "2/3", 0.3083], ["Se", "2g", 0, 0, 0.0576]], "relaxed_in": "r²SCAN+rVV10", "starting_structure": "a calculated one from the Alexandria database"}, "values": {"band_gap_eV": 0.38, "gap_type": "direct", "valence_top_at": "K", "conduction_bottom_at": "K", "least_direct_gap_eV": 0.38, "band_gap_with_spin_orbit_eV": 0.05, "least_direct_gap_with_spin_orbit_eV": 0.05}, "ground_state": {"method": "r²SCAN+rVV10", "program": "dft", "energy_above_hull_meV_per_atom": 51, "band_gap_eV": 0.19, "band_gap_with_spin_orbit_eV": 0.0, "magnetic_order": "none"}, "notes_on_the_results": {"notes": ["In so narrow a gap the coupling may have inverted the bands, which this calculation doesn't check."]}, "run_times": {"this_property": ["HSE06 single point with band energies, 4 runs (12 atoms): from 45 s (64 k-points, bands at 4 k-points) to 59 s (64 k-points, bands at 3 k-points) on 16 vCPUs, summing to 3.5 min.", "HSE06 single point, 2 runs (12 atoms): 32 s (64 k-points) and 41 s (49 k-points) on 16 vCPUs.", "HSE06+SOC single point with band energies, 3 runs (12 atoms, 49 k-points): from 4.3 min (bands at 1 k-point) to 9.8 min (bands at 3 k-points) on 32 vCPUs (Intel Xeon), summing to 23 min.", "Together these used 14 vCPU-hours."]}}